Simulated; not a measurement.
{"formula": "AgTeO3", "space_group": "P2_1/c", "property": "Bader charges", "method": {"name": "r²SCAN, with Bader's analysis of the density", "program": "our DFT code", "known_error": "In our tests on over 100 crystals, our DFT code's and VASP's mean charges of an element differed by 0.01 e in the median, and by about 0.3 e at most, in perchlorates, where our DFT code's match a calculation with all the electrons."}, "notes": ["Sites are numbered by element in the order of the structure's list, and are given only where an element's atoms differ by 0.05 e or more.", "A Bader charge is not an oxidation state: in a salt it's usually smaller, and in an alloy it also counts how the atoms share the space.", "Our own script averages the atoms' charges, and gives any maximum of the density on a bond between two like atoms of a non-metal or metalloid to those atoms.", "The values leave out spin–orbit coupling.", "The remaining notes are on the crystal's structure and ground state.", "r²SCAN puts Cu's and Ag's filled d levels too high, so such a compound's gap is typically 0.8 to 1.5 eV too narrow, and can close."], "structure": {"cell": {"a": 6.517, "b": 6.958, "c": 13.313, "beta": 90.75}, "sites": [["Ag", "4e", 0.0155, 0.1737, 0.4282], ["Ag", "4e", 0.032, 0.5516, 0.3104], ["Te", "4e", 0.365, 0.1573, 0.6432], ["Te", "4e", 0.494, 0.636, 0.5898], ["O", "4e", 0.0806, 0.1458, 0.6408], ["O", "4e", 0.3092, 0.1529, 0.8037], ["O", "4e", 0.3084, 0.6728, 0.1311], ["O", "4e", 0.3336, 0.0543, 0.1614], ["O", "4e", 0.3387, 0.1846, 0.4854], ["O", "4e", 0.3399, 0.5813, 0.4647]], "relaxed_in": "r²SCAN", "starting_structure": "a calculated one from the Materials Project"}, "values": {"mean_charges_e": {"Ag": 0.69, "Te": 2.89, "O": -1.19}, "charges_of_unlike_sites_e": {"Te1": 2.41, "Te2": 3.38, "O1": -1.14, "O2": -1.2, "O3": -1.19, "O4": -1.21, "O5": -1.2, "O6": -1.21}, "mean_basin_volumes_Å3": {"Ag": 20.9, "Te": 13.5, "O": 13.7}}, "ground_state": {"method": "r²SCAN", "program": "our DFT code", "energy_above_hull_meV_per_atom": 0, "magnetic_order": "none"}, "run_times": {"this_property": ["Our DFT code, r²SCAN single point with Bader charges (40 atoms, 64 k-points): 32 s on 16 vCPUs (AMD EPYC)."]}}